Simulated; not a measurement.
{"formula": "BaAg6Cl12", "space_group": "R-3", "property": "plasma frequency and Fermi velocity", "method": {"name": "r²SCAN+rVV10", "program": "The DFT code and BoltzTraP2 26.3.1", "known_error": "In our tests on 28 metals, its plasma frequencies missed the measured ones by 13% in the median and were mostly too high, most of all in the magnets Fe and FeSn, at 1.7 and 2.6 times the measured."}, "notes": ["BoltzTraP2 interpolated the bands from 239 irreducible k-points. The sums over the Fermi surface are at 300 K, without spin–orbit coupling. The plasma frequency is Drude's, unscreened. All electrons are taken to have one mean free path λ, which isn't calculated. Correlations that make electrons heavier are left out."], "caution": "The crystal's structure or ground state is in some doubt; see the notes after the results.", "structure": {"cell": {"a": 14.157, "c": 7.771}, "sites": [["Ag", "18f", 0.0199, 0.5079, 0.2482], ["Ba", "3a", 0, 0, 0], ["Cl", "18f", 0.0199, 0.7912, 0.8898], ["Cl", "18f", 0.0313, 0.8364, 0.3483]], "relaxed_in": "r²SCAN+rVV10", "starting_structure": "a calculated one from the Alexandria database"}, "values": {"plasma_frequency_eV": 1.39, "rms_fermi_velocity_1e5_m_per_s": 1.67, "resistivity_times_mean_free_path_1e-16_ohm_m2": 45.1, "lowest_plasma_frequency_eV": 1.06, "highest_plasma_frequency_eV": 1.53, "resistivity_times_mean_free_path_along_best_axis_1e-16_ohm_m2": 38.1, "resistivity_times_mean_free_path_along_worst_axis_1e-16_ohm_m2": 71.4}, "ground_state": {"method": "r²SCAN+rVV10", "program": "dft", "energy_above_hull_meV_per_atom": 27, "magnetic_order": "none"}, "notes_on_the_results": {"notes": ["The plasma frequency is 1.53 eV in the ab plane and 1.06 along c, with a root mean square of 1.39. On their own k-mesh, these sums have 0.63 states per eV and atom at the Fermi level.", "The resistivity times λ is 38.1 × 10⁻¹⁶ Ω m² in the ab plane and 71.4 along c, with a harmonic mean of 45.1.", "The remaining notes are on the crystal's structure and ground state.", "By the formula's charges, there are holes on its Ag or its anions, which r²SCAN+rVV10 may spread too far. So the real crystal may have moments or a gap, as most other salts with such holes do in our calculations."]}, "run_times": {"this_property": ["r²SCAN+rVV10 single point with band energies, 5 runs (19 atoms, 5×5×5 k-mesh): from 18 s (bands at 37 k-points) to 64 s (bands at 239 k-points) on 16 vCPUs (Intel Xeon), summing to 3.5 min.", "BoltzTraP2, band interpolation and Boltzmann transport, 3 runs (19 atoms, 6 bands): from 2 s (37 irreducible k-points) to 2 s (239 irreducible k-points) on 4 vCPUs (Intel Xeon), summing to 6 s.", "Together these used 57 vCPU-minutes."]}}